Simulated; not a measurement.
{"formula": "TaBSe", "space_group": "R-3m", "property": "one free layer's structure and bands, and the energy to peel it off the crystal", "method": {"name": "r²SCAN+rVV10", "program": "dft", "known_error": "In our tests its exfoliation energies lay within the wide scatter of measurements for three crystals and 35% under the one measurement for a fourth, and of gapless layers only graphene has been compared, whose work function it put 0.3 eV too low."}, "notes": ["The layer's values leave out spin–orbit coupling.", "The shortest contact between the crystal's layers is Se–Se.", "The layer was relaxed with about 14 Å of vacuum between its images, keeping its symmetry, and wasn't tested for distortions or unstable vibrations. Its cell is converged to about 0.3% by its stress, with any steps made between relaxations in fixed cells.", "The space group and the ground state are the bulk crystal's, as are the sizes of the errors in the later notes, though their warnings about the method hold for the layer too."], "structure": {"free_layer": {"layer_group_in_its_standard_setting": "p-3m1", "cell": {"a": 3.246, "b": 3.246, "gamma": 120.0}, "columns": ["element", "x", "y", "height_Å"], "atoms": [["Ta", 0.0, 0.0, -1.544], ["Ta", 0.0, 0.0, 1.544], ["B", 0.6667, 0.3333, -0.013], ["B", 0.3333, 0.6667, 0.013], ["Se", 0.3333, 0.6667, -3.317], ["Se", 0.6667, 0.3333, 3.317]], "relaxed_in": "r²SCAN+rVV10"}, "bulk_crystal": {"cell": {"a": 3.246, "c": 29.65}, "sites": [["Ta", "6c", 0, 0, 0.0521], ["B", "6c", 0, 0, 0.3338], ["Se", "6c", 0, 0, 0.2215]], "relaxed_in": "r²SCAN+rVV10", "starting_structure": "a calculated one from the Alexandria database"}}, "values": {"exfoliation_energy_meV_per_Å2": 25.8, "exfoliation_energy_meV_per_atom": 39, "layer_band_gap_eV": 0.0, "layer_states_at_fermi_level_per_eV_per_atom": 0.16, "layer_work_function_eV": 4.89, "layer_magnetic_order": "none", "layer_thickness_between_outermost_nuclei_Å": 6.63, "layer_strain_when_freed_percent": 0.0, "layer_spacing_in_the_crystal_Å": 9.88, "shortest_contact_between_layers_Å": 3.75}, "ground_state": {"method": "r²SCAN+rVV10", "program": "dft", "energy_above_hull_meV_per_atom": 0, "magnetic_order": "none"}, "run_times": {"this_property": ["r²SCAN+rVV10 single point, 5 runs (6 atoms): from 14 s (289 k-points, cell with vacuum) to 41 s (2,023 k-points) on 4 vCPUs (AMD EPYC), summing to 1.7 min.", "r²SCAN+rVV10 single point, 3 runs (6 atoms, 2,023 k-points): 6 to 21 s each on 16 vCPUs (AMD EPYC), summing to 39 s.", "r²SCAN+rVV10 relaxation in a fixed cell, 2 runs (6 atoms, 289 k-points, cell with vacuum): 6 s (4 steps) and 7 s (2 steps) on 16 vCPUs (AMD EPYC).", "r²SCAN+rVV10 single point with band energies (6 atoms, 289 k-points, bands at 172 k-points, cell with vacuum): 9 s on 16 vCPUs (AMD EPYC).", "Together these used 23 vCPU-minutes."]}}